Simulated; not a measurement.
{"formula": "La2Fe2Ga2C", "space_group": "C2/m", "property": "magnetic ground state among collinear orders", "method": {"name": "r²SCAN", "program": "dft", "known_error": "On metals of V to Ni other than oxides and halides in our tests, it told rightly whether a magnet has a net moment or is an antiferromagnet in 82 of 96, made strong magnets' net moments 14% too large on average, and gave moments to 13 of 22 that have no magnetic order. Its competing phases and elements may have used any of our builds. Put on one zero, their energies agreed within 0.13 meV per atom in nine of ten, but about one magnetic run in fifty ended in another state."}, "notes": ["The moments are spins alone, and a site's is that within a sphere whose radius is about 0.4 of its atom's shortest bond.", "r²SCAN puts the magnetic metals Cr, Fe and Co too low in energy beside many of their compounds, so one that has been made can seem unstable, most of all where that element is among its competing phases.", "Plain r²SCAN's moments in the antiferromagnetic metals that we tested were about right where the measured ones are large, but 1 to 2 μB too high where those are about 2 μB or less. Plain r²SCAN also gives moments, small or large, to many metals that have no magnetic order."], "caution": "Some of these results are doubtful; see the notes after them.", "values": {"magnetic_order": "antiferromagnetic", "kind_of_order_is_decided_in_this_method": true, "net_moment_μB_per_formula_unit": 0.0, "site_moments_μB": {"Fe": [2.15, -2.15]}, "list_of_orders": [{"order": "the ground state's order (spins opposed in all of the Fe–Fe pairs at 3.23 Å, all at 3.65 Å and all at 5.53 Å)", "energy_meV_per_magnetic_atom": -293}, {"order": "spins opposed in all of the Fe–Fe pairs at 3.23 Å, all at 3.65 Å and none at 5.53 Å", "energy_meV_per_magnetic_atom": -250}, {"order": "spins opposed in none of the Fe–Fe pairs at 3.23 Å, all at 3.65 Å and all at 5.53 Å", "energy_meV_per_magnetic_atom": -208}, {"order": "spins opposed in none of the Fe–Fe pairs at 3.23 Å, all at 3.65 Å and none at 5.53 Å", "energy_meV_per_magnetic_atom": -199}, {"order": "parallel spins", "energy_meV_per_magnetic_atom": 0}]}, "structure": {"cell": {"a": 11.393, "b": 4.235, "c": 7.35, "beta": 130.42}, "sites": [["La", "4i", 0.4415, 0, 0.7093], ["Fe", "4i", 0.1922, 0, 0.093], ["Ga", "4i", 0.1665, 0, 0.7302], ["C", "2a", 0, 0, 0]], "relaxed_in": "r²SCAN", "starting_structure": "a calculated one from the Alexandria database"}, "ground_state": {"method": "r²SCAN", "program": "dft", "energy_above_hull_meV_per_atom": 81}, "notes_on_the_results": {"notes": ["By their coarse meshes of k-points, the list's energies can be several meV off.", "Spins are opposed in all of the Fe–Fe pairs at 3.23 Å and in all at 3.65 Å. The spins form alternating (110) layers, 1.5 to 2.3 Å apart.", "This is the lowest state found from 25 collinear starts. The list's distances and energies, per Fe, are from rougher runs with fewer k-points, on one structure close to the final one. With the two compared states relaxed and with the full k-points, this state lies 230 meV per Fe below parallel spins. The list leaves out further states, from −115 up."]}}